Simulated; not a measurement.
{"formula": "Na2PbMnBr6", "space_group": "R3", "property": "band gap", "method": {"name": "HSE06, without phonons or spin–orbit coupling, but for the values that name the coupling", "program": "dft", "known_error": "In our tests on 44 magnetic insulators of 3d metals, HSE06 missed the measured gap, mostly an edge of absorption, by 0.7 eV on average, and was usually too wide."}, "notes": ["Whether the gap is direct is judged in the zone of the magnetic cell, which is twice as large as the crystal's primitive cell and folds its bands.", "Excitations within a partly filled d shell can absorb light far below this gap.", "That is with the moments along c, and is only an estimate, since a magnet's band edges may be other states in the two methods.", "The remaining notes are on the crystal's structure and ground state.", "r²SCAN+U+rVV10 can choose the wrong magnetic order, or give one to a crystal that really has none."], "structure": {"cell": {"a": 7.235, "c": 19.61}, "sites": [["Na", "3a", 0, 0, 0], ["Na", "3a", 0, 0, 0.4922], ["Pb", "3a", 0, 0, 0.1925], ["Mn", "3a", 0, 0, 0.6876], ["Br", "9b", 0.0085, 0.3611, 0.4253], ["Br", "9b", 0.0362, 0.6625, 0.2663]], "relaxed_in": "r²SCAN+U+rVV10 (U = 1.7 eV on Mn)", "starting_structure": "a calculated one from the Alexandria database"}, "values": {"band_gap_eV": 4.2, "gap_type": "indirect", "least_direct_gap_eV": 4.27, "band_gap_with_spin_orbit_eV": 3.54, "sizes_of_the_largest_moments_within_atomic_spheres_μB": {"Mn": 4.56}}, "ground_state": {"method": "r²SCAN+U+rVV10", "program": "dft", "energy_above_hull_meV_per_atom": 39, "band_gap_eV": 3.7, "band_gap_with_spin_orbit_eV": 3.03, "magnetic_order": "antiferromagnetic"}, "notes_on_the_results": {"notes": ["The gap with spin–orbit coupling is HSE06's, less the 0.66 eV that the coupling takes from the gap in r²SCAN+U+rVV10 on this structure.", "The remaining notes are on the crystal's structure and ground state.", "The spins lie 7.2 Å or more apart and hardly couple, so they would be paramagnetic at all but the lowest temperatures."]}, "run_times": {"this_property": ["HSE06 single point with band energies (20 atoms, 12 k-points, bands at 7 k-points, spin-polarised): 3.8 min on 16 vCPUs (Intel Xeon)."]}}